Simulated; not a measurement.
{"formula": "ZnSc5Se4", "space_group": "I4/m", "property": "plasma frequency and Fermi velocity", "method": {"name": "r²SCAN", "program": "The DFT code and BoltzTraP2 26.3.1", "known_error": "In our tests on 28 metals, its plasma frequencies missed the measured ones by 13% in the median and were mostly too high, most of all in the magnets Fe and FeSn, at 1.7 and 2.6 times the measured."}, "notes": ["BoltzTraP2 interpolated the bands from 395 irreducible k-points. The sums over the Fermi surface are at 300 K, without spin–orbit coupling. The plasma frequency is Drude's, unscreened. All electrons are taken to have one mean free path λ, which isn't calculated. Correlations that make electrons heavier are left out."], "values": {"plasma_frequency_eV": 2.61, "rms_fermi_velocity_1e5_m_per_s": 3.99, "resistivity_times_mean_free_path_1e-16_ohm_m2": 30.4, "lowest_plasma_frequency_eV": 2.51, "highest_plasma_frequency_eV": 2.8, "resistivity_times_mean_free_path_along_best_axis_1e-16_ohm_m2": 24.7, "resistivity_times_mean_free_path_along_worst_axis_1e-16_ohm_m2": 34.3}, "structure": {"cell": {"a": 8.644, "c": 5.466}, "sites": [["Zn", "2a", 0, 0, 0], ["Sc", "2b", 0, 0, 0.5], ["Sc", "8h", 0.0967, 0.2912, 0], ["Se", "8h", 0.1975, 0.5969, 0]], "relaxed_in": "r²SCAN", "starting_structure": "a calculated one from the Alexandria database"}, "ground_state": {"method": "r²SCAN", "program": "dft", "energy_above_hull_meV_per_atom": 23, "magnetic_order": "none"}, "notes_on_the_results": {"notes": ["The plasma frequency is 2.51 eV in the ab plane and 2.80 along c, with a root mean square of 2.61. On their own k-mesh, these sums have 0.33 states per eV and atom at the Fermi level.", "The resistivity times λ is 34.3 × 10⁻¹⁶ Ω m² in the ab plane and 24.7 along c, with a harmonic mean of 30.4."]}, "run_times": {"this_property": ["r²SCAN single point with band energies (10 atoms, 256 k-points, bands at 56 k-points): 20 s on 4 vCPUs (AMD EPYC).", "r²SCAN single point with band energies, 4 runs (10 atoms, 256 k-points): from 12 s (bands at 168 k-points) to 16 s (bands at 320 k-points) on 16 vCPUs (AMD EPYC), summing to 57 s.", "BoltzTraP2, band interpolation and Boltzmann transport, 3 runs (10 atoms, 6 bands): from 3 s (56 irreducible k-points) to 3 s (395 irreducible k-points) on 4 vCPUs (AMD EPYC), summing to 9 s.", "Together these used 17 vCPU-minutes."]}}